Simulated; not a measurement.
{"material": "amorphous Ti₅₇Ge₃₅Ta₈ oxide", "family": "optical oxide films and glasses", "design": {"base": "Ti", "second": "Ta", "second_percent": 8, "third": "Ge", "third_percent": 35, "fourth": null, "fourth_percent": 0}, "nominal_atomic_percent": {"Ge": 11.51, "O": 67.11, "Ta": 2.63, "Ti": 18.75}, "method": "One cell of this glass, which learned potentials quenched from the melt and DFT then relaxed. One cell's values scatter about the glass's. Springs kept the hot anions from pairing. So fast a quench leaves more disorder than a real glass has, and the composition may really crystallise or unmix. VASP then calculated the cells in r²SCAN+rVV10 at one k-point, without spin. A cell counts as relaxed if no force is over 0.15 eV/Å. A learned potential proposes how the ions follow a strain or a field, and directions in which it slides are pinned. That can leave one cell's modulus a fifth too high. The moduli are Voigt's averages, an upper bound. Neighbours are counted within 1.32 times the cation's usual distance to its three nearest anions, and their means are over the cations. The mean bond length averages each kind of bond's median. The formation energy is from the elements' crystals and molecules, whose runs had their own cutoff and k-meshes, with no correction. The electrons' responses are plain r²SCAN's. The spectrum is of independent electrons on a finer mesh, with the empty bands raised by HSE06's shift. Tauc's line is fitted where α is 30,000 to 200,000 per cm, and no gap is given where it ends well below the cells' lowest transitions. The index is at 633 nm, from ε∞ in a finite field, with that spectrum's dispersion.", "check_against_measurements": {"summary": "Against measurements on dense films and bulk glasses of oxides and oxynitrides, this method's mean error, and its root-mean-square error in a change, were: density 1% low and 5% (45 cases); Young's modulus 18% low and 21% (29 cases); index 1% high and 3% (34 cases); dielectric constant κ 3% low and 37% (76 cases); Tauc gap 13% low and 23% (31 cases, and 1 with no value). Over amorphous materials of all sorts, they were 1% high and 2% for 50 bond lengths, and 1% high and 13% for 53 coordination numbers. No formation energy or thermal conductivity was compared.", "properties": {"density": {"bar": "met", "least_change_taken_as_resolved": "12%"}, "Young's modulus": {"bar": "missed, with an error in a change of 21% (23% among films), against a bar of 11% and 64% for predicting no change", "least_change_taken_as_resolved": "26%"}, "refractive index": {"bar": "missed, with an error in a change of 4.1% among films, against a bar of 3.5% and 19% for predicting no change", "least_change_taken_as_resolved": "7%"}, "dielectric constant κ": {"bar": "missed, with an error in a change of 37% (45% among films), against a bar of 15% and 90% for predicting no change", "least_change_taken_as_resolved": "57%"}, "Tauc gap": {"bar": "missed, with an error in a change of 23%, against a bar of 9% and 39% for predicting no change", "least_change_taken_as_resolved": "26%"}, "mean bond length": {"bar": "missed, with an error in a change of 2.7% among films, against a bar of 2% and 22% for predicting no change", "least_change_taken_as_resolved": "4%"}, "mean coordination number": {"bar": "missed, with an error in a change of 13% (15% among films), against a bar of 10% and 69% for predicting no change", "least_change_taken_as_resolved": "17%"}}}, "atoms_in_the_cell": {"Ge": 11, "O": 65, "Ta": 2, "Ti": 19}, "density_g_per_cm3": 4.346, "youngs_modulus_gpa": 104.596, "mean_coordination": 5.094, "mean_bond_length_angstrom": 1.897, "formation_energy_ev_per_atom": -2.725, "static_dielectric_constant": 17.89, "refractive_index": 2.151, "tauc_gap_ev": 4.281, "bulk_modulus_gpa": 85.71, "shear_modulus_gpa": 40.334, "electronic_dielectric_constant": 4.406, "hse06_gap_between_levels_at_gamma_ev": 4.064, "failures": [], "structure_from_the_learned_potential": {"cubic_cell_side_angstrom": 10.618, "positions_angstrom": {"Ge": [[1.421, 1.129, 9.915], [8.595, 10.272, 6.073], [5.787, 1.204, 6.925], [2.216, 7.196, 1.149], [4.455, 5.063, 7.239], [3.342, 10.064, 1.013], [1.019, 8.283, 4.903], [8.0, 9.399, 2.983], [9.557, 7.914, 0.968], [9.545, 6.002, 5.06], [6.731, 3.422, 8.616]], "O": [[3.021, 1.288, 9.106], [5.691, 5.258, 6.018], [4.467, 10.245, 2.31], [0.436, 6.9, 1.256], [8.605, 6.502, 8.372], [8.487, 6.575, 1.486], [5.149, 7.735, 0.878], [0.467, 7.323, 9.06], [2.028, 2.268, 3.55], [7.378, 0.522, 2.907], [0.216, 10.473, 10.095], [7.7, 3.658, 9.986], [6.001, 1.855, 8.528], [1.013, 10.041, 4.831], [9.012, 1.481, 8.887], [2.549, 1.36, 5.834], [3.643, 3.375, 1.28], [4.459, 7.149, 4.845], [0.523, 2.953, 5.939], [2.318, 0.896, 0.943], [7.827, 5.685, 5.173], [10.243, 5.404, 6.531], [6.186, 7.635, 9.275], [9.749, 1.01, 5.999], [9.097, 3.583, 1.62], [9.039, 9.255, 7.387], [10.01, 7.655, 4.876], [4.203, 9.682, 10.158], [9.08, 8.602, 10.087], [1.705, 7.648, 6.386], [10.156, 3.698, 8.476], [4.641, 1.616, 3.775], [0.779, 2.592, 0.058], [1.883, 5.335, 4.911], [6.829, 7.9, 6.57], [7.925, 3.003, 4.232], [0.9, 1.242, 8.034], [3.272, 6.146, 2.067], [3.262, 3.936, 6.649], [7.061, 0.43, 6.101], [10.153, 1.587, 3.35], [5.476, 2.672, 5.93], [9.602, 9.153, 2.194], [2.939, 6.915, 10.146], [6.029, 5.737, 3.081], [2.086, 8.907, 1.296], [8.807, 9.731, 4.49], [5.765, 5.415, 0.609], [3.98, 6.597, 7.966], [10.0, 5.013, 10.412], [2.339, 9.343, 8.196], [7.276, 9.894, 9.237], [2.001, 7.632, 3.643], [4.508, 0.07, 7.032], [9.974, 5.224, 3.585], [7.174, 8.926, 1.383], [6.036, 0.638, 0.514], [1.157, 4.373, 1.881], [5.417, 4.628, 8.68], [8.858, 1.313, 0.772], [6.221, 2.917, 2.111], [6.998, 7.979, 3.596], [1.578, 5.431, 8.032], [4.058, 4.264, 3.814], [7.753, 3.465, 7.118]], "Ta": [[2.122, 7.456, 8.226], [0.829, 1.319, 4.806]], "Ti": [[6.287, 7.002, 5.135], [7.797, 8.123, 8.265], [2.023, 2.811, 1.67], [5.71, 1.035, 2.22], [6.6, 6.947, 1.847], [9.4, 3.098, 10.317], [10.145, 5.133, 1.805], [6.006, 9.483, 10.543], [10.083, 2.157, 7.52], [7.029, 3.876, 5.505], [3.736, 2.649, 4.746], [1.39, 4.565, 6.405], [9.012, 0.017, 10.082], [2.806, 0.387, 7.57], [4.937, 6.575, 10.016], [8.592, 2.121, 2.689], [3.204, 6.208, 3.939], [5.102, 4.305, 2.078], [10.228, 5.682, 8.664]]}}, "structure_relaxed_by_dft": {"cubic_cell_side_angstrom": 10.592, "positions_angstrom": {"Ge": [[1.417, 1.135, 9.879], [8.594, 10.214, 6.077], [5.798, 1.205, 6.96], [2.222, 7.171, 1.21], [4.415, 5.052, 7.225], [3.321, 10.042, 1.016], [1.053, 8.23, 4.816], [7.968, 9.382, 2.966], [9.547, 7.893, 0.957], [9.504, 5.988, 5.025], [6.696, 3.449, 8.619]], "O": [[3.044, 1.305, 9.088], [5.668, 5.258, 6.021], [4.45, 10.244, 2.308], [0.437, 6.872, 1.261], [8.539, 6.456, 8.363], [8.461, 6.559, 1.493], [5.112, 7.729, 0.889], [0.431, 7.307, 9.027], [2.063, 2.252, 3.535], [7.354, 0.534, 2.901], [0.211, 10.439, 10.064], [7.681, 3.668, 9.983], [5.977, 1.871, 8.563], [1.062, 9.986, 4.681], [9.01, 1.476, 8.866], [2.55, 1.332, 5.828], [3.657, 3.336, 1.273], [4.416, 7.131, 4.874], [0.514, 2.931, 5.897], [2.294, 0.897, 0.94], [7.782, 5.691, 5.144], [10.2, 5.403, 6.506], [6.148, 7.615, 9.248], [9.826, 0.918, 6.0], [9.085, 3.566, 1.604], [9.045, 9.185, 7.381], [10.004, 7.626, 4.783], [4.18, 9.676, 10.122], [9.031, 8.565, 10.05], [1.692, 7.657, 6.35], [10.125, 3.686, 8.438], [4.693, 1.587, 3.834], [0.761, 2.598, 0.06], [1.881, 5.32, 4.896], [6.807, 7.916, 6.552], [7.911, 3.011, 4.234], [0.92, 1.278, 8.036], [3.31, 6.068, 2.04], [3.236, 3.91, 6.627], [7.167, 0.582, 6.16], [10.134, 1.595, 3.333], [5.456, 2.679, 5.974], [9.573, 9.152, 2.169], [2.91, 6.92, 10.135], [5.955, 5.747, 3.086], [2.063, 8.89, 1.298], [8.756, 9.694, 4.486], [5.759, 5.414, 0.607], [3.944, 6.596, 7.939], [9.982, 4.996, 10.388], [2.315, 9.342, 8.197], [7.24, 9.881, 9.183], [2.025, 7.541, 3.553], [4.543, 0.036, 7.032], [9.938, 5.158, 3.579], [7.14, 8.906, 1.367], [6.039, 0.645, 0.516], [1.179, 4.371, 1.884], [5.362, 4.635, 8.686], [8.837, 1.309, 0.763], [6.23, 2.932, 2.105], [6.951, 7.965, 3.58], [1.559, 5.42, 8.01], [4.06, 4.229, 3.809], [7.72, 3.499, 7.124]], "Ta": [[2.096, 7.448, 8.201], [0.846, 1.28, 4.761]], "Ti": [[6.253, 7.005, 5.131], [7.768, 8.097, 8.257], [2.019, 2.805, 1.668], [5.692, 1.071, 2.217], [6.574, 6.942, 1.84], [9.374, 3.071, 10.281], [10.122, 5.109, 1.795], [5.979, 9.482, 10.506], [10.064, 2.146, 7.482], [6.993, 3.877, 5.507], [3.736, 2.624, 4.762], [1.362, 4.544, 6.385], [8.988, 0.01, 10.06], [2.837, 0.382, 7.564], [4.896, 6.571, 9.994], [8.562, 2.131, 2.69], [3.249, 6.122, 3.933], [5.084, 4.313, 2.053], [10.177, 5.665, 8.642]]}}, "run_times": ["melt and quench on the learned potential PET-MAD-S 1.6 (with VASP's single points, to correct its pressure), 6 runs (97 to 101 atoms): 8,586 to 9,572 s each on 4 vCPUs (AMD EPYC).", "r²SCAN+rVV10 relaxation in VASP, 6 runs (97 to 101 atoms): 495 to 3,580 s each on 16 vCPUs (AMD EPYC, Intel Xeon).", "r²SCAN response to a field in VASP, 4 runs (97 to 101 atoms): 1,398 to 2,852 s each on 16 vCPUs (AMD EPYC, Intel Xeon).", "r²SCAN+rVV10 force constants in VASP, 4 runs (97 to 101 atoms): 1,308 to 1,628 s each on 16 vCPUs (AMD EPYC, Intel Xeon).", "r²SCAN+rVV10 elastic constants in VASP, 6 runs (97 to 101 atoms): 1,639 to 2,478 s each on 16 vCPUs (AMD EPYC, Intel Xeon).", "HSE06 levels in VASP, 4 runs (97 to 101 atoms): 289 to 363 s each on 16 vCPUs (AMD EPYC, Intel Xeon).", "r²SCAN optical spectrum in VASP, 4 runs (97 to 101 atoms): 628 to 1,147 s each on 16 vCPUs (AMD EPYC, Intel Xeon)."]}